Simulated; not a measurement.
{"formula": "La2NiMnO6", "space_group": "R-3", "property": "dielectric response", "method": {"name": "PBEsol+U (U = 3.9 eV on Mn and 6.2 eV on Ni) perturbation theory, at 0 K, in its magnetic order", "program": "dft", "known_error": "In our tests of PBEsol on magnetic insulators, nearly all with a U, the electronic permittivity was typically 17% above the measured one (17 crystals, whose mean errors ran from 5 to 40%), and the static one typically 15% off, mostly too high, and at worst by about 43% (19, many measured at room temperature)."}, "notes": ["The indices and the reflectance, at normal incidence, hold well below the gap and above the vibrations, and the polarisability is by Clausius and Mossotti's relation. A single permittivity is a mean over directions, and the single index and the reflectance follow from the mean electronic permittivity. The principal indices are listed lowest first, and the birefringence is their spread.", "Tensors have x along a and y in the plane of a and b, and a Born tensor is that of the atom at its site's listed position, with a row for each direction of the field.", "The listed frequencies are harmonic, at Γ and transverse, with each degenerate set given once. Stability away from Γ wasn't calculated.", "The remaining notes are on the crystal's structure and ground state.", "In our tests on oxides, the gap in r²SCAN with a U missed measured ones by 0.5 eV on average, and was about as often too wide as too narrow.", "r²SCAN+U can choose the wrong magnetic order, or give one to a crystal that really has none."], "caution": "Some of these results are doubtful; see the notes after them.", "structure": {"cell": {"a": 5.521, "c": 13.228}, "sites": [["La", "6c", 0, 0, 0.2501], ["Ni", "3a", 0, 0, 0], ["Mn", "3b", 0, 0, 0.5], ["O", "18f", 0.0127, 0.4462, 0.2483]], "relaxed_in": "r²SCAN+U (U = 2.4 eV on Ni and 1.7 eV on Mn)", "starting_structure": "a calculated one from the Open Quantum Materials Database"}, "values": {"static_permittivity": 26.6, "electronic_permittivity": 6.91, "ionic_permittivity": 19.7, "refractive_index": 2.63, "principal_refractive_indices": [2.592, 2.646, 2.646], "birefringence": 0.055, "reflectance_below_the_gap": 0.201, "electronic_polarisability_Å3_per_formula_unit": 18.2, "static_permittivity_tensor": [[22.9, 0, 0], [0, 22.9, 0], [0, 0, 33.9]], "electronic_permittivity_tensor": [[7.0, 0, 0], [0, 7.0, 0], [0, 0, 6.72]], "born_charges_e": [{"site": "La", "mean": 4.36, "tensor": [[4.53, 0.25, 0], [-0.25, 4.53, 0], [0, 0, 4.04]]}, {"site": "Ni", "mean": 2.48, "tensor": [[2.54, -0.12, 0], [0.12, 2.54, 0], [0, 0, 2.35]]}, {"site": "Mn", "mean": 3.84, "tensor": [[3.9, 0.19, 0], [-0.19, 3.9, 0], [0, 0, 3.7]]}, {"site": "O", "mean": -2.51, "tensor": [[-2.43, -0.51, 0.49], [-0.32, -2.73, 0.39], [0.41, 0.58, -2.36]]}], "infrared_active_frequencies_cm-1": [124, 161, 248, 265, 306, 377, 402, 412, 560, 584], "permittivity_that_each_adds": [7.26, 5.69, 0.43, 0.96, 1.76, 0.21, 0.0, 1.86, 0.63, 0.87], "other_optical_frequencies_cm-1": [37, 116, 169, 277, 351, 419, 529, 655], "highest_polar_longitudinal_frequency_cm-1": 672}, "ground_state": {"method": "r²SCAN+U", "program": "dft", "energy_above_hull_meV_per_atom": 0, "magnetic_order": "ferromagnetic"}, "notes_on_the_results": {"notes": ["Perturbation theory here doesn't take r²SCAN+U with spin, so the crystal was relaxed again in PBEsol+U, with a U of 3.9 eV on Mn and 6.2 eV on Ni. These results are for that crystal, and the structure that is given is the one from which it began. The new cell is 1.2% smaller, and its gap on the k-mesh is 1.66 eV.", "Of the 19.7 that the ions add to the mean permittivity, 7.26 comes from the vibration at 124 cm⁻¹ (kinetic energy 42% La, 38% O and 11% Mn), 5.69 from that at 161 cm⁻¹ (38% La, 33% O, 17% Ni and 12% Mn) and 1.86 from that at 412 cm⁻¹ (50% O and 48% Mn). The polar vibrations' mean frequency, weighted by what each adds and taken over inverse squares, is 162 cm⁻¹.", "The lowest optical vibration's kinetic energy is 81% O and 19% La, and the highest one's 100% O.", "The structure's symmetry forbids piezoelectricity."]}, "run_times": {"this_property": ["PBEsol+U single point, 2 runs (10 atoms, spin-polarised): 10 s (80 k-points) and 30 s (7×7×7 k-mesh) on 4 vCPUs (Intel Xeon).", "PBEsol+U relaxation (10 atoms, 80 k-points, spin-polarised, 6 steps): 93 s on 4 vCPUs (Intel Xeon).", "PBEsol+U single point with band energies (10 atoms, 7×7×7 k-mesh, bands at 92 k-points, spin-polarised): 11 s on 16 vCPUs (AMD EPYC).", "PBEsol+U single point with band energies (10 atoms, 7×7×7 k-mesh, bands at 14 k-points, spin-polarised): 35 s on 4 vCPUs (Intel Xeon).", "PBEsol+U DFPT Γ-point phonons, permittivity and Born charges with their ground state (10 atoms, 5×5×5 k-mesh, 6×6×6 k-mesh for the field's response in a reduced basis, spin-polarised): 3.1 min on 16 vCPUs (Intel Xeon).", "Together these used 63 vCPU-minutes."]}}